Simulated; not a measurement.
{"formula": "AlSiSe", "space_group": "R-3m", "property": "Seebeck coefficient against doping and temperature", "of": {"carriers": "holes"}, "method": {"name": "Boltzmann equation at a constant relaxation time, on HSE06's bands with spin–orbit coupling, as our own script fitted them to its levels and r²SCAN's", "program": "The DFT code and BoltzTraP2 26.3.1", "known_error": "In our only tests with gaps over 1 eV in r²SCAN, on three oxides and TiCoSb, whose gaps reach 2.2 eV, it fell short of all 14 measured coefficients, typically by a third. Our checks add no k-points between the lines that a note describes, so a value can occasionally be off by several times what they show, above all where many bands cross near an edge, as in a supercell."}, "notes": ["Each mass is that of one parabolic band with as many holes and the same conductivity or Seebeck coefficient.", "The values without an axis are for grains of all orientations side by side.", "While one sign of carrier conducts, the coefficient depends on how the relaxation time changes with energy, and not on its length. The second set of values has scattering in proportion to the density of states, which in doped crystals missed measurements by more, nearly always falling short, and sometimes had the wrong sign.", "Doping only moves the Fermi level in the static crystal's bands, which is crude at 10²¹ per cm³. Phonon drag and polarons are left out, and whether the crystal can be so doped or so heated isn't calculated.", "The remaining notes are on the crystal's structure and ground state.", "The gap in r²SCAN+rVV10 is typically 20 to 30% too narrow, by our tests."], "structure": {"cell": {"a": 3.802, "c": 33.659}, "sites": [["Al", "6c", 0, 0, 0.2508], ["Si", "6c", 0, 0, 0.1787], ["Se", "6c", 0, 0, 0.3831]], "relaxed_in": "r²SCAN+rVV10", "starting_structure": "a calculated one, made by putting other elements into a structure from the Materials Project or the Crystallography Open Database and relaxing it with the learned potential PET-OMat"}, "values": {"net_doping_per_cm3": [1e+18, 1e+19, 1e+20, 1e+21], "seebeck_coefficient_microvolt_per_K": {"300 K": [471, 276, 106, 39], "600 K": [568, 371, 188, 72], "900 K": [633, 436, 247, 99]}, "seebeck_coefficient_with_scattering_by_density_of_states_microvolt_per_K": {"300 K": [428, 234, 70, 25], "600 K": [509, 312, 126, 37], "900 K": [562, 364, 174, 51]}, "seebeck_coefficient_by_axis_microvolt_per_K": {"a": {"300 K": [494, 299, 135, 54], "600 K": [633, 436, 256, 98], "900 K": [707, 510, 316, 131]}, "c": {"300 K": [467, 272, 99, 22], "600 K": [549, 352, 164, 42], "900 K": [600, 402, 210, 58]}}, "conductivity_over_relaxation_time_1e18_per_ohm_m_s": {"300 K": [0.062, 0.62, 5.7, 42], "600 K": [0.055, 0.55, 5.2, 41], "900 K": [0.05, 0.49, 4.8, 39]}, "conductivity_over_relaxation_time_by_axis_1e18_per_ohm_m_s": {"a": {"300 K": [0.015, 0.15, 1.6, 34], "600 K": [0.018, 0.18, 2.0, 33], "900 K": [0.023, 0.23, 2.4, 33]}, "c": {"300 K": [0.16, 1.6, 14, 58], "600 K": [0.13, 1.3, 12, 56], "900 K": [0.1, 1.0, 9.4, 52]}}, "undoped_seebeck_coefficient_microvolt_per_K": {"900 K": 29}, "undoped_seebeck_coefficient_with_scattering_by_density_of_states_microvolt_per_K": {"900 K": 318}, "undoped_seebeck_coefficient_by_axis_microvolt_per_K": {"a": {"900 K": -410}, "c": {"900 K": 452}}, "undoped_conductivity_over_relaxation_time_1e18_per_ohm_m_s": {"900 K": 0.00021}, "undoped_conductivity_over_relaxation_time_by_axis_1e18_per_ohm_m_s": {"a": {"900 K": 0.00015}, "c": {"900 K": 0.00031}}, "undoped_carriers_of_each_sign_per_cm3": {"900 K": 2200000000000000.0}, "fermi_level_below_the_valence_band_top_eV": {"300 K": [-0.08, -0.02, 0.08, 0.31], "600 K": [-0.21, -0.09, 0.05, 0.31], "900 K": [-0.38, -0.2, 0.0, 0.29]}, "conductivity_mass_in_electron_masses": {"300 K": [0.45, 0.46, 0.5, 0.67], "600 K": [0.51, 0.51, 0.54, 0.69], "900 K": [0.57, 0.57, 0.59, 0.72]}, "seebeck_mass_in_electron_masses": {"300 K": [0.84, 0.84, 0.83, 1.3], "600 K": [0.89, 0.89, 0.93, 1.2], "900 K": [0.98, 0.99, 1.0, 1.2]}, "highest_power_factor_over_relaxation_time_1e10_W_per_m_K2_s": {"300 K": 7.5, "600 K": 23, "900 K": 41}, "doping_at_that_power_factor_per_cm3": {"300 K": 6e+20, "600 K": 6e+20, "900 K": 6e+20}, "seebeck_coefficient_at_that_power_factor_microvolt_per_K": {"300 K": 52, "600 K": 94, "900 K": 129}, "with_a_coefficient_of_at_least_100_microvolt_per_K": {"highest_power_factor_over_relaxation_time_1e10_W_per_m_K2_s": {"300 K": 6.7, "600 K": 23}, "doping_at_that_power_factor_per_cm3": {"300 K": 5e+19, "600 K": 5e+20}, "seebeck_coefficient_at_that_power_factor_microvolt_per_K": {"300 K": 145, "600 K": 100}}, "gap_of_these_bands_eV": 1.75}, "ground_state": {"method": "r²SCAN+rVV10", "program": "dft", "energy_above_hull_meV_per_atom": 0, "magnetic_order": "none"}, "notes_on_the_results": {"notes": ["The bands are r²SCAN's, corrected by a fit to HSE06's own levels at 55 k-points. Near the edges the fit misses a point that is left out of it by about 2 meV, on average.", "The bands have a gap of 1.75 eV, against a gap of 1.42 eV in r²SCAN with spin–orbit coupling.", "Within 0.3 eV of their top, the valence bands have maxima at the zone-boundary point k = (0, 0, 1.5) (one valley), at a point near k = (0, 0, 0.58) (2 valleys, 0.17 eV lower), at the zone-boundary point k = (0, 0, 1.5) (one valley, 0.18 eV lower), at Γ (one valley, 0.21 eV lower) and further off at other points. Here k is in the reciprocal axes of the conventional cell. Valleys with a barrier of under 15 meV between them count as one. Where two bands cross, the interpolation can make the crossing look like a valley.", "The sums count the calculated bands' states within 1.2 eV of the band edges, with BoltzTraP2's limit on the Fermi function's argument (fd._FD_XMAX) set to 60. For the second set, our script finds the mean squared velocity at each energy in bins of 0.005 meV, on up to eight randomly shifted k-meshes.", "BoltzTraP2 interpolated the bands from 1,113 k-points that symmetry leaves distinct, and misses further points near the edges by about 1 meV. The crystal's lattice planes lie up to 11.2 Å apart, so each k-point near a band edge was put on a line of 16 across the zone, at right angles to those planes. As a check, the sums were repeated with lines of half as many, and with a Fourier series that is smoother from one line to the next, each time with other random shifts. That changes the given tables of Seebeck coefficients and conductivities by 2% or less, with a coefficient's size taken as at least 86 μV/K and at most 500.", "The undoped values hang on the gap, and the coefficient above all on the assumption that electrons and holes have the same relaxation time. At 900 K they hold only for a perfect crystal, since a real one's defects can outnumber so few carriers. At 300 and 600 K so few carriers cross the gap that they aren't given.", "The highest power factor is sought among the dopings of 10¹⁷ to 10²¹ per cm³ that give the coefficient the carriers' own sign, and leave the Fermi level within 0.5 eV of the gap. At 300 and 600 K its coefficient is under 100 μV/K in size, so the carriers' own conduction of heat would leave a poor thermoelectric."]}, "run_times": {"this_property": ["r²SCAN single point, 2 runs (6 atoms): 5 s (100 k-points) and 7 s (338 k-points) on 4 vCPUs (Intel Xeon).", "r²SCAN single point with band energies, 3 runs (6 atoms, 100 k-points): from 5 s (bands at 11 k-points) to 7 s (bands at 60 k-points) on 4 vCPUs (AMD EPYC), summing to 18 s.", "r²SCAN+SOC single point with band energies, 3 runs (6 atoms, 100 k-points): from 9 s (bands at 42 k-points) to 14 s (bands at 124 k-points) on 16 vCPUs (AMD EPYC), summing to 33 s.", "r²SCAN+SOC single point with band energies (6 atoms, 100 k-points, bands at 10 k-points): 10 s on 4 vCPUs (Intel Xeon).", "Gaussian-process model of a hybrid's correction to the bands, 3 runs: 1 to 2 s each on 4 vCPUs (AMD EPYC), summing to 4 s.", "HSE06+SOC single point with band energies, 2 runs (6 atoms, 64 k-points, light settings): 58 s (bands at 20 k-points) and 62 s (bands at 25 k-points) on 16 vCPUs (AMD EPYC).", "r²SCAN+SOC single point with band energies, 4 runs (6 atoms, 100 k-points): from 31 s to 32 s (both of those: bands at 223 k-points) on 16 vCPUs (Intel Xeon), summing to 2.1 min.", "BoltzTraP2, band interpolation and Boltzmann transport, 3 runs (6 atoms, 7 bands): from 31 s (565 irreducible k-points) to 50 s (1,113 irreducible k-points) on 4 vCPUs (AMD EPYC), summing to 2.1 min.", "BoltzTraP2, band interpolation and search for valleys (6 atoms, 7 bands, 226 irreducible k-points): 9 s on 4 vCPUs (AMD EPYC).", "Together these used 86 vCPU-minutes."]}}